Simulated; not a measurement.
{"formula": "FeCo2InC", "space_group": "P4/mmm", "property": "plasma frequency and Fermi velocity", "method": {"name": "r²SCAN", "program": "The DFT code and BoltzTraP2 26.3.1", "known_error": "In our tests on 28 metals, its plasma frequencies missed the measured ones by 13% in the median and were mostly too high, most of all in the magnets Fe and FeSn, at 1.7 and 2.6 times the measured."}, "notes": ["BoltzTraP2 interpolated the bands from 320 irreducible k-points. The sums over the Fermi surface are at 300 K, without spin–orbit coupling. The plasma frequency is Drude's, unscreened. All electrons are taken to have one mean free path λ, which isn't calculated. Correlations that make electrons heavier are left out.", "These are the figures of the magnetic order that is given, and can change much with that order.", "The remaining notes are on the crystal's structure and ground state.", "r²SCAN puts the magnetic metals Cr, Fe and Co too low in energy beside many of their compounds, so one that has been made can seem unstable, most of all where that element is among its competing phases.", "r²SCAN can give a metal moments that are too large, or that the real one lacks, and can choose the wrong order."], "structure": {"cell": {"a": 3.866, "c": 3.832}, "sites": [["Fe", "1a", 0, 0, 0], ["Co", "2e", 0, 0.5, 0.5], ["In", "1c", 0.5, 0.5, 0], ["C", "1b", 0, 0, 0.5]], "relaxed_in": "r²SCAN", "starting_structure": "a calculated one from the Alexandria database"}, "values": {"plasma_frequency_eV": 3.56, "rms_fermi_velocity_1e5_m_per_s": 3.02, "resistivity_times_mean_free_path_1e-16_ohm_m2": 14.2, "lowest_plasma_frequency_eV": 3.55, "highest_plasma_frequency_eV": 3.57, "resistivity_times_mean_free_path_along_best_axis_1e-16_ohm_m2": 13.2, "resistivity_times_mean_free_path_along_worst_axis_1e-16_ohm_m2": 14.8, "spin_polarisation_of_current_percent": 56}, "ground_state": {"method": "r²SCAN", "program": "dft", "energy_above_hull_meV_per_atom": 222, "magnetic_order": "ferromagnetic"}, "notes_on_the_results": {"notes": ["The plasma frequency is 3.57 eV in the ab plane and 3.55 along c, with a root mean square of 3.56.", "The resistivity times λ is 14.8 × 10⁻¹⁶ Ω m² in the ab plane and 13.2 along c, with a harmonic mean of 14.2.", "The mean plasma frequency is 3.14 eV for the majority spin and 1.67 eV for the minority spin, which add in squares. In these sums the two spins have 0.19 and 0.42 states per eV and atom, with root-mean-square velocities of 4.76 and 1.71 × 10⁵ m/s. With one relaxation time, the current's spin polarisation is 56%, in favour of the majority spin."]}, "run_times": {"this_property": ["r²SCAN single point with band energies (5 atoms, 2,000 k-points, bands at 135 k-points, spin-polarised): 22 s on 4 vCPUs (AMD EPYC).", "r²SCAN single point with band energies, 2 runs (5 atoms, 2,000 k-points, bands at 320 k-points, spin-polarised): 12 to 15 s each on 16 vCPUs (AMD EPYC).", "BoltzTraP2, band interpolation and Boltzmann transport, 2 runs (5 atoms, 8 bands): 6 s (135 irreducible k-points) and 7 s (320 irreducible k-points) on 4 vCPUs (AMD EPYC).", "Together these used 9.5 vCPU-minutes."]}}